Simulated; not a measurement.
{"formula": "BaZn2O3", "space_group": "Immm", "property": "point defect", "of": {"defect": "interstitial H"}, "method": {"name": "DD-RSH-CAM supercell at one k-point, with the atoms held where r²SCAN left them after a search in PBEsol, and corrected for its size", "program": "VASP 6.6.1, with our DFT code for the band gap and the permittivities, and pydefect 0.10.1 for the correction", "known_error": "Hydrogen's levels were 0.13 eV from measured ones on average in eight semiconductors, though in wide gaps it came out deep where a shallow state is also seen."}, "notes": ["Charges from +1 to −1 were calculated, in a supercell of 54 atoms whose images lie 9.9 Å apart. There, at one mean-value k-point, away from Γ, VASP relaxed 13 defect structures with PBEsol, and then, with r²SCAN, the best at each charge that the defect held. A relaxation stops, often at its first step in the second functional, once it is predicted to gain under 4 meV more in the first or 8 meV in the second, and that gain is counted. One that runs out of steps may have up to 50 meV left. The size correction (after Kumagai and Oba) uses a static permittivity of 16 to 39 by axis.", "Only its likeliest places were calculated, so a lower one may have been missed. Only the nearest neighbours are listed, so longer bonds may be left out.", "In our tests on nine oxides of Zn, Cd or main-group metals, DD-RSH-CAM's gap was always wider than the measured one, by 0.7 eV on average. So this gap may be too wide, and levels may lie nearer one edge or both than is given.", "The remaining notes are on the crystal's structure and ground state.", "The gap of an oxide of Zn, Cd, In or tetravalent Sn in r²SCAN is often half the real one."], "structure": {"cell": {"a": 3.531, "b": 4.31, "c": 10.47}, "sites": [["Ba", "2a", 0, 0, 0], ["Zn", "4i", 0, 0, 0.3111], ["O", "2c", 0.5, 0.5, 0], ["O", "4j", 0.5, 0, 0.2146]], "relaxed_in": "r²SCAN", "starting_structure": "a calculated one from the Alexandria database"}, "values": {"host_band_gap_eV": 4.41, "stable_charges": [1, -1], "transition_levels": [{"charges": "+1/-1", "above_valence_band_eV": 3.85, "below_conduction_band_eV": 0.56}]}, "ground_state": {"method": "r²SCAN", "program": "our DFT code", "energy_above_hull_meV_per_atom": 23, "magnetic_order": "none"}, "notes_on_the_results": {"notes": ["VASP then ran DD-RSH-CAM on three of the defect's structures and on the perfect cell, with the atoms held. Those are the states that were stable in r²SCAN or might become so, and the hybrid hasn't tested any other charge. The valence-band top is the perfect cell's highest level, moved by r²SCAN's step from its k-point to the true top, and the gap of 4.4 eV is DD-RSH-CAM's by our DFT code. DD-RSH-CAM's share of exact exchange falls from 100% at short range to 23% at long range, which is the inverse of the crystal's electronic permittivity, and is half way between at 0.3 Å.", "As the Fermi level rises through the gap, the defect's charge goes from +1 to −1. (+1/−1) lies 3.85 eV above the valence-band top and 0.56 eV below the conduction-band bottom. It takes more than one electron at once (negative U), and there the charge 0 lies 0.55 eV higher by a hydrogen-like estimate.", "Counting from the valence-band top, the study from r²SCAN's energies, in HSE06's gap of 3.2 eV, has (+1/−1) at 2.85 eV. That puts (+1/−1) 0.31 eV below HSE06's conduction-band bottom.", "At a charge of +1, it has 1 O at 1.00 Å. At a charge of −1, it has 2 Zn at 1.78 Å and 2 Ba at 2.48 Å."]}, "run_times": {"this_property": ["Our DFT code, r²SCAN DFPT permittivity and Born charges with their ground state (6 atoms, 200 k-points, further k-points of its own for the field's response): 26 s on 4 vCPUs (AMD EPYC).", "Our DFT code, RPA@r²SCAN dielectric matrix at one q-point with its ground state (6 atoms, 9 k-points, 715 empty bands, 150 eV screening cutoff): 11 s on 4 vCPUs (AMD EPYC).", "Our DFT code, DD-RSH-CAM single point (6 atoms, 128 k-points): 29 s on 16 vCPUs (Intel Xeon).", "Our DFT code, r²SCAN single point (6 atoms, 128 k-points): 3 s on 4 vCPUs (AMD EPYC 9R14).", "Our DFT code, HSE06 single point (6 atoms, 128 k-points): 16 s on 16 vCPUs (AMD EPYC).", "Our DFT code, r²SCAN single point with band energies (6 atoms, 243 k-points, bands at 4 k-points): 7 s on 4 vCPUs (Intel Xeon).", "Our DFT code, r²SCAN DFPT Γ-point phonons, permittivity and Born charges with their ground state (6 atoms, 200 k-points, further k-points of its own for the field's response): 15 s on 16 vCPUs (AMD EPYC).", "pydefect, finite-size charge corrections, 15 runs: 2 to 3 s each on 4 vCPUs (AMD EPYC), summing to 33 s.", "Its runs, timed or not, include those on the perfect crystal, and the semilocal search for the defect's structures."]}}